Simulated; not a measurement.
{"formula": "LiMnCl4", "space_group": "P-1", "property": "refractive index and optical absorption", "method": {"name": "r²SCAN+U+rVV10 by independent particles, moved to HSE06's gap, without excitons, local fields, phonons or spin–orbit coupling", "program": "dft", "known_error": "We have no test on magnets, and in our tests on 54 other crystals with direct gaps over 1.2 eV, it missed the refractive index measured below the gap by 3% on average."}, "notes": ["In a magnet one shift for all transitions is crude, and those within an ion's own shell, which colour many such crystals, are missing. Local fields would lower the index and the absorption most for light polarised perpendicular to its layers. In our tests on four layered semiconductors, that index less the one within the layers was 0.2 to 0.6 too high, so a large birefringence may be half the real one, and a small one many times too small or of the wrong sign.", "The onsets share the error of HSE06's gap. In our tests on 44 magnetic insulators of 3d metals, HSE06 missed the measured gap, mostly an edge of absorption, by 0.7 eV on average, and was usually too wide.", "The remaining notes are on the crystal's structure and ground state.", "In our tests on five chlorides and bromides, the gap in r²SCAN with a U was up to 1.5 eV too narrow.", "r²SCAN+U+rVV10 can choose the wrong magnetic order, or give one to a crystal that really has none."], "structure": {"cell": {"a": 3.629, "b": 6.115, "c": 6.017, "alpha": 100.92, "beta": 102.27, "gamma": 92.24}, "sites": [["Li", "1a", 0, 0, 0], ["Mn", "1e", 0.5, 0.5, 0], ["Cl", "2i", 0.1462, 0.3829, 0.24], ["Cl", "2i", 0.408, 0.1495, 0.7713]], "relaxed_in": "r²SCAN+U+rVV10 (U = 1.7 eV on Mn)", "starting_structure": "a calculated one from the Alexandria database"}, "values": {"refractive_index_at_long_wavelengths": 1.96, "electronic_permittivity": 3.86, "refractive_index_at_589_nm": 2.12, "refractive_index_at_589_nm_by_polarisation": {"at 50° from a": 1.83, "at 38° from c": 2.23, "at 25° from b": 2.26}, "birefringence_at_long_wavelengths": 0.312, "birefringence_at_589_nm": 0.431, "abbe_number": null, "onset_of_direct_absorption_at_1_per_μm_eV": 2.46, "onset_above_band_gap_eV": 0.08, "onset_of_direct_absorption_at_10_per_μm_eV": 2.84, "direct_absorption_at_589_nm_per_μm": 0, "efficiency_of_an_ideal_solar_cell_0.5_μm_thick_by_direct_absorption_percent": 12.6}, "ground_state": {"method": "r²SCAN+U+rVV10", "program": "dft", "energy_above_hull_meV_per_atom": 0, "magnetic_order": "antiferromagnetic"}, "notes_on_the_results": {"notes": ["Every transition is moved up by 1.09 eV, which makes the least direct gap 2.46 eV, as in HSE06. The band gap in HSE06 is 2.39 eV, and without phonons nothing is absorbed between the two.", "The transition across r²SCAN+U+rVV10's least direct gap is weak: its Kane energy 2|p|²/m is 0.09 eV, as a mean over polarisations. No transition at that point up to 3.0 eV higher has a mean Kane energy of 1 eV.", "Some polarisation reaches 1 per μm at 2.46 eV, and at 2.77 eV all of them do, a spread of 0.30 eV. The first polarisation lies at 27° from a and the last nearly perpendicular to the ab plane, 84° apart.", "Up to 9 eV, the mean ε₂, smoothed by 0.1 eV, has peaks of 2.3 at 3.0 eV, 2.5 at 4.6 eV, 2.9 at 5.6 eV and 1.4 at 7.4 eV.", "The mean index rises by 0.2360 from 656 to 486 nm, for an Abbe number of 4.7, which doesn't count, since the crystal absorbs at or near those wavelengths.", "Sunlight (AM1.5G) offers 7.7 mA/cm² above the band gap of 2.39 eV, of which a film 500 nm thick on a mirror, with no reflection at its front, absorbs 6.6 by direct transitions. With only the radiative loss of a perfect absorber with that gap, a film's efficiency would be 12.6%."]}, "run_times": {"this_property": ["HSE06 single point with band energies (12 atoms, 36 k-points, bands at 8 k-points, spin-polarised): 29 s on 16 vCPUs (AMD EPYC).", "r²SCAN+U+rVV10 single point with independent-particle optics (12 atoms, 150 k-points, 105 bands, k·p interpolation between the k-points, spin-polarised): 64 s on 16 vCPUs (AMD EPYC).", "r²SCAN+U+rVV10 single point with independent-particle optics (12 atoms, 150 k-points, 1 k-point for the optics, 28 empty bands, spin-polarised): 30 s on 16 vCPUs (AMD EPYC).", "Together these used 33 vCPU-minutes."]}}